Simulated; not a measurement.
{"material": "amorphous Si₁₄As₉Te₇₁S₆", "nominal_atomic_percent": {"As": 9.0, "S": 6.0, "Si": 14.0, "Te": 71.0}, "how_its_cells_were_made": "A learned potential (a NEP) cooled 6 melts of about 100 atoms (starting temperature 1200 K) at 0.7 K/ps, under 0.3 GPa, and another, PET-MAD, annealed them. VASP, in r²SCAN+rVV10 without spin, then relaxed each glass's atoms and volume at 0 K. The melts were cooled under a load, which was chosen to bring six trial glasses near their measured densities. So fast a quench leaves more disorder than a real glass has, and the composition may really crystallise or unmix.", "cell": "Number 3 of 6. One cell's values scatter about the glass's.", "atoms_in_the_cell": {"As": 8, "S": 6, "Si": 14, "Te": 70}, "structure": {"method": "A learned potential's quench, last relaxed in r²SCAN+rVV10 by our DFT code.", "cubic_cell_side_angstrom": 14.94, "positions_angstrom": {"As": [[11.4, 7.76, 3.11], [8.05, 2.36, 0.37], [2.24, 0.28, 13.39], [1.35, 3.46, 10.98], [7.02, 0.29, 6.64], [10.92, 4.59, 0.59], [7.0, 2.05, 12.97], [2.84, 7.46, 5.69]], "S": [[9.98, 9.91, 6.11], [13.31, 10.77, 5.09], [3.86, 13.73, 8.27], [12.94, 8.84, 7.68], [14.4, 13.85, 0.51], [1.26, 1.05, 2.17]], "Si": [[5.25, 14.4, 9.77], [7.33, 14.16, 8.73], [9.37, 7.88, 1.84], [0.06, 14.27, 2.53], [4.91, 14.13, 6.4], [3.52, 13.49, 3.6], [9.4, 11.88, 6.72], [11.95, 10.47, 6.72], [14.41, 9.27, 6.17], [13.13, 1.47, 5.62], [10.78, 3.18, 12.01], [0.57, 0.73, 0.13], [8.57, 0.37, 12.38], [1.23, 3.78, 13.35]], "Te": [[10.6, 6.13, 9.34], [4.93, 12.0, 5.05], [7.81, 7.25, 12.1], [11.85, 1.56, 2.09], [13.03, 13.66, 11.52], [10.9, 11.83, 12.14], [9.65, 9.63, 0.03], [8.37, 6.68, 5.7], [14.33, 0.67, 7.52], [8.56, 5.65, 1.09], [14.08, 4.73, 6.64], [12.14, 2.66, 9.91], [6.08, 8.17, 8.87], [5.71, 6.0, 13.61], [11.78, 5.23, 13.13], [10.68, 1.8, 6.27], [3.36, 2.55, 13.96], [1.68, 7.41, 8.16], [6.9, 3.78, 4.32], [3.69, 0.75, 4.82], [13.08, 10.36, 1.22], [5.0, 1.95, 10.16], [1.42, 11.7, 11.99], [6.5, 9.69, 12.16], [14.26, 9.83, 13.74], [9.05, 11.4, 2.58], [7.8, 0.15, 1.72], [1.73, 4.13, 7.52], [8.57, 4.87, 7.95], [5.5, 5.56, 9.43], [8.36, 3.91, 11.76], [1.19, 12.57, 3.94], [13.81, 3.47, 4.19], [7.7, 13.21, 13.47], [3.14, 4.85, 5.26], [12.75, 14.53, 3.79], [7.61, 8.69, 3.39], [10.74, 5.68, 4.65], [3.69, 9.25, 0.09], [9.29, 0.25, 9.93], [14.58, 12.08, 9.88], [0.57, 7.79, 11.05], [12.22, 9.49, 11.66], [6.72, 9.95, 14.91], [2.89, 9.19, 11.62], [7.49, 11.67, 8.36], [0.49, 9.04, 2.41], [5.41, 8.21, 6.23], [9.91, 13.47, 0.71], [1.89, 5.13, 1.83], [11.5, 12.63, 7.91], [0.91, 0.89, 11.13], [9.49, 2.56, 3.81], [2.39, 11.67, 0.31], [4.3, 13.47, 1.15], [13.97, 4.67, 10.37], [14.78, 7.3, 4.59], [8.83, 13.33, 4.76], [1.32, 6.16, 14.18], [10.79, 1.04, 13.43], [12.71, 6.38, 1.36], [14.15, 2.75, 14.47], [5.86, 2.73, 1.93], [3.53, 8.73, 2.98], [3.81, 6.12, 11.59], [1.59, 10.11, 7.24], [9.74, 8.68, 10.05], [5.03, 13.1, 11.87], [5.67, 2.45, 7.48], [4.38, 6.13, 2.36]]}}, "density": {"method": "The volume that VASP's r²SCAN+rVV10 gave after the learned potential's quench.", "known_error": "It was about 4% under the measured density in 32 chalcogenide glasses and films.", "g_per_cm3": 5.04}, "thermal_conductivity": {"method": "Calculated by the harmonic theory of Allen and Feldman, in r²SCAN+rVV10 without spin, by our plane-wave PAW DFT code. That relaxed the cell's atoms again at its volume, to 0.003 eV/Å, and found its force constants by perturbation theory, at 300 eV and Γ. They were interpolated to 4×4×4 wavevectors. The long-ranged forces of the Born charges are left out in this cell, where the filled and empty levels at that k-point, which may be a defect's, lie within 0.5 eV, and the levels there are smeared by 0.05 eV. A mode's diffusivity sums its couplings to the others by the heat flux, and we gave that sum's delta function a Gaussian's standard deviation of 0.31 meV, which is four spacings of the lower half of the modes. The modes have Bose–Einstein statistics, and the structure is frozen at every temperature. Anharmonicity, the long free paths of sound waves, any electrons' heat and a film's interfaces are left out.", "known_error": "It usually reads low, and it failed its check on changes. For about 35 chalcogenide glasses and films at room temperature, it gave a median of about 0.75 of the measured value, and 0.6 to 1.15 for eight in ten. Most bulk selenides read about 0.7, as did Ge₂Sb₂Te₅, the best-measured film, while one laboratory's films and two Te-rich glasses mostly read high. It followed the changes among bulk Ge–Ga–Se glasses, but among like tellurides it did worse than assuming none. Other temperatures are unchecked, and many such glasses soften or crystallise below 600 K.", "at_300_k_w_per_m_k": 0.118, "along_x_y_and_z_at_300_k_w_per_m_k": [0.111, 0.108, 0.136], "by_temperature_w_per_m_k": {"100 K": 0.112, "150 K": 0.116, "200 K": 0.117, "250 K": 0.118, "300 K": 0.118, "400 K": 0.119, "500 K": 0.119, "600 K": 0.119}}, "run_times": ["r²SCAN+rVV10 relaxation, perturbation theory and Allen–Feldman sums in our DFT code (98 atoms): 862 s on 16 vCPUs (AMD EPYC)."]}